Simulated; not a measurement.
{"capacitor": "A film of tetragonal (P4mm) BaTiO₃ (001), 17 cation planes thick, ending in TiO₂, at −2.2% strain, between SrO-ended SrRuO₃(001) electrodes", "model": "It's a periodic stack at 0 K, which starts as one domain with abrupt, coherent interfaces, though the search may move their outermost anions. One slab of the electrode joins the film's top to the next image's bottom, which shorts the capacitor. The cell's area is 15.0 Å², each plane has 1 of the film's cations, and the electrodes are strained onto it. The strain is biaxial, and counted from the stress-free polar bulk. Below, the bulk is a crystal that is held at the film's lattice in the plane, and relaxed across it. All but three planes at each face of the film move sideways as one, so in its middle the octahedra can't tilt, nor the film polarise in its plane. Each electrode is centred on the fourfold axis of a simple perovskite's cell, and the stack is held to whatever symmetry it has.", "method": "Plane-wave PAW DFT in VASP 6.6.1 at 520 eV, with 6 irreducible k-points, Gaussian smearing of 0.15 eV and no spin. For each face the learned potential PET-MAD proposed structures, from the registries that keep a simple perovskite's fourfold axis, at one orientation of the electrode. The whole stack's atoms and its third cell vector were then relaxed in r²SCAN+rVV10, with PET-MAD proposing the steps. Every other method is a single point on that structure. A barrier is the distance from the Fermi level to the film's band edge, extrapolated to its outermost cations along the straight line of the electrostatic potential at its middle's atoms, whose slope is the field. In a polar (001) fluorite that line is fitted with a tail from each face, which falls to 31% a plane, so its field is the one that the middle would have without the faces' distortions. r²SCAN+rVV10's edges are those of a crystal that repeats the film's middle, on a Γ-centred mesh and without spin–orbit coupling. Each other method's edges are those, moved by its difference from r²SCAN+rVV10 in the bulk. r²SCAN+rVV10, PBEsol, LDA and RPBE, whose gaps are too small, are each self-consistent in the whole stack, as is TASK, whose gap is wider. The values with HSE06's edges keep r²SCAN+rVV10's potential and Fermi level in the stack. The polarisation is the Berry phase of the crystal that repeats the middle, and the displacement field adds the electrons' response to the film's field, by PBEsol's optical permittivity. A layer's offset is null where it lacks a fifth or more of the bulk's anions. A contact is a pair within 1.2 times the sum of its covalent radii, and isn't a bond where anions lie between two metals.", "known_errors": "These ideal interfaces miss our marks against measured ones, which are rough, oxidised and full of defects. Our 52 barriers with HSE06's edges are a mean of 0.6 eV (28%) off, counting three that we couldn't calculate as wholly wrong, and their changes between electrodes 0.47 eV (94%), with 71% of signs right. In GaN the Fermi level always came out too near the valence band, by up to 1.2 eV. In our own tests, HSE06 in the whole stack differed from its edges alone by a mean of 0.15 eV, and by up to 0.7 (25%). An electrode twice as thick moved two stacks' barriers by up to 0.07 eV (3%), and Quantum ESPRESSO matched VASP's PBEsol barriers to a mean of 0.01 eV (under 1%). The barriers' changes on switching also miss our mark. Eight are a mean of 0.7 eV (130%) from measured ones, which is worse than guessing no change. SrRuO₃'s screening length on BaTiO₃ is 2.1 and 3.4 times two measured ones. An electrode twice as thick moved two stacks' changes by 0.05 eV (14 and 10%). Faces of nearly the same energy can have very different barriers, and the search can miss a lower one. Between HfO₂, Hf₀.₅Zr₀.₅O₂ and ZrO₂ on one electrode, beyond the usual shift between those films, 30% of the barriers differed by over 0.25 eV (14% of their mean), and the worst by 2.5 eV, which can reverse the change on switching. So such a difference may come from the face that was found, and not from the film or electrode.", "numerical_checks": "The relaxation took 8 DFT points, and left a largest force of 0.022 eV/Å. A single point with spin ended with moments of up to 1.52 µB, on Ru, and an energy 0.696 eV a cell lower. A finer k-mesh moves PBEsol's barriers by up to 0.041 eV (2.2% of its gap), and the voltage across the film from -1.137 to -1.115 V (by 2%). Spin moves r²SCAN+rVV10's barriers by up to 0.232 eV (10.1% of its gap), and the voltage across the film from -1.280 to -1.113 V (by 13%).", "doubts": ["Some of these results are doubtful; see the notes after them."], "the_film's_bulk": {"lattice": "held at the film's in the plane", "atoms_in_its_cell": 5, "that_cell's_r²SCAN+rVV10_edges_A": [3.878, 3.878, 4.203], "angles_deg": [90.0, 90.0, 90.0], "gaps_eV": {"r²SCAN+rVV10": 2.29, "PBEsol": 1.87, "LDA": 1.82, "RPBE": 1.96, "TASK": 2.69, "HSE06": 3.41}, "the_polar_phase's_r²SCAN+rVV10_polarisation_across_the_film_uC_per_cm2": 46.3, "its_PBEsol_optical_permittivity": 5.24}, "the_electrodes": {"crystal": "cubic perovskite SrRuO₃", "face": "SrO-ended SrRuO₃(001)", "r²SCAN+rVV10_bulk_a_b_c_A": [3.919, 3.919, 3.919], "principal_strains_to_fit_the_film_percent": [-1.1, -1.1], "atomic_planes": 7, "atoms_in_its_first_plane": {"Sr": 1, "O": 1}}, "on_switching": {"about": "The downward state is the upward one inverted. Each electrode keeps one registry in both polarities, but its bonding can change. The effective screening length is ε₀ times the barrier's change over the displacement field's, and is negative where that bonding outweighs the imperfect screening.", "either_electrode": {"electron_barrier_with_the_polarisation_pointing_away_less_towards_it_eV": {"r²SCAN+rVV10": 1.28, "PBEsol": 1.14, "LDA": 1.13, "RPBE": 1.17, "TASK": 1.41, "the_methods_agree_in_sign": "yes", "PBEsol_on_a_finer_k-mesh": 1.11, "r²SCAN+rVV10_with_spin": 1.11}, "r²SCAN+rVV10_effective_screening_length_A": 0.164}}, "polarised_upwards": {"outcome": "It stays polar, with 78% of the bulk's polarisation across its middle.", "between_the_outermost_cation_planes_A": 33.19, "barriers_at_the_bottom_and_top_eV": {"HSE06's edges on r²SCAN+rVV10's line-up": {"for_electrons": [1.8, 0.52], "for_holes": [1.6, 2.88]}, "r²SCAN+rVV10": {"for_electrons": [1.39, 0.11], "for_holes": [0.88, 2.16]}, "PBEsol": {"for_electrons": [1.06, -0.08], "for_holes": [0.79, 1.93]}, "LDA": {"for_electrons": [1.0, -0.13], "for_holes": [0.79, 1.93]}, "RPBE": {"for_electrons": [1.13, -0.03], "for_holes": [0.81, 1.98]}, "TASK": {"for_electrons": [1.61, 0.21], "for_holes": [1.06, 2.46]}, "PBEsol_on_a_finer_k-mesh": {"for_electrons": [1.07, -0.04], "for_holes": [0.78, 1.89]}, "r²SCAN+rVV10_with_spin": {"for_electrons": [1.16, 0.05], "for_holes": [1.11, 2.22]}}, "upward_field_in_the_film_MV_per_cm": {"r²SCAN+rVV10": -3.9, "PBEsol": -3.4, "LDA": -3.4, "RPBE": -3.5, "TASK": -4.2}, "r²SCAN+rVV10_in_the_middle": {"upward_polarisation_of_its_structure_at_no_field_uC_per_cm2": 36.3, "upward_displacement_field_uC_per_cm2": 34.5, "strain_across_the_film_percent": -1.2}, "r²SCAN+rVV10_cation_planes_from_the_bottom": {"height_A": [0.0, 2.02, 4.16, 6.15, 8.31, 10.3, 12.46, 14.45, 16.61, 18.6, 20.76, 22.75, 24.92, 26.91, 29.07, 31.07, 33.19], "cations'_offset_above_their_layer's_anions_A": [0.15, 0.15, 0.15, 0.14, 0.16, 0.14, 0.16, 0.14, 0.16, 0.14, 0.16, 0.14, 0.16, 0.14, 0.16, 0.14, 0.12], "that_offset_in_the_bulk_A": [0.2, 0.2, 0.2, 0.2, 0.2, 0.2, 0.2, 0.2, 0.2, 0.2, 0.2, 0.2, 0.2, 0.2, 0.2, 0.2, 0.2], "states_at_the_Fermi_level_per_eV_and_cation": [0.0091, 0.00084, 6.8e-05, 4.8e-06, 1.5e-06, 6.8e-08, 5.6e-08, 2e-09, 1.4e-07, 4.1e-09, 1.9e-06, 9.6e-08, 3.2e-05, 4.3e-06, 0.00067, 0.00074, 0.023], "cations'_mean_Bader_charge_e": [2.3, 1.56, 2.28, 1.56, 2.28, 1.56, 2.28, 1.56, 2.28, 1.56, 2.28, 1.56, 2.28, 1.56, 2.28, 1.56, 2.28]}, "r²SCAN+rVV10_interfaces": {"bottom": {"outermost_cations_to_the_electrode's_first_plane_A": 2.02, "that_plane's_buckling_A": 0.13, "outermost_non-metals'_heights_beyond_those_cations_A": {"O": [0.15, 0.15]}, "contacts_from_the_film_to_the_electrode": [{"pair": "Ti–O", "per_nm2": 6.6, "shortest_and_mean_A": [2.08, 2.08]}, {"pair": "O–Sr", "per_nm2": 26.6, "shortest_and_mean_A": [2.65, 2.65]}, {"pair": "Ti–Sr", "per_nm2": 26.6, "shortest_and_mean_A": [3.37, 3.37]}, {"pair": "Ba–Sr", "per_nm2": 6.6, "shortest_and_mean_A": [3.97, 3.97]}], "Bader_charge_of_the_electrode's_nearer_half_e_per_nm2": 1.85, "outermost_non-metals'_mean_Bader_charges_e": {"O": -1.3}, "search": "Of 2 structures relaxed on PET-MAD, no other was distinct and low enough to try in DFT."}, "top": {"outermost_cations_to_the_electrode's_first_plane_A": 1.89, "that_plane's_buckling_A": 0.13, "outermost_non-metals'_heights_beyond_those_cations_A": {"O": [-0.12, -0.12]}, "contacts_from_the_film_to_the_electrode": [{"pair": "Ti–O", "per_nm2": 6.6, "shortest_and_mean_A": [1.82, 1.82]}, {"pair": "O–Sr", "per_nm2": 26.6, "shortest_and_mean_A": [2.84, 2.84]}, {"pair": "Ti–Sr", "per_nm2": 26.6, "shortest_and_mean_A": [3.37, 3.37]}, {"pair": "Ba–Sr", "per_nm2": 6.6, "shortest_and_mean_A": [4.08, 4.08]}], "Bader_charge_of_the_electrode's_nearer_half_e_per_nm2": 0.61, "outermost_non-metals'_mean_Bader_charges_e": {"O": -1.3}, "search": "Of 2 structures relaxed on PET-MAD, no other was distinct and low enough to try in DFT."}}, "r²SCAN+rVV10_structure": {"formula": "Ti9O36Ba8Sr4Ru3", "cell_A": [[3.878, 0.0, 0.0], [0.0, 3.878, 0.0], [0.0, 0.0, 49.15]], "atoms_x_y_z_A": "O 1.94 1.94 -6.09; Sr 0.00 0.00 -6.03; O 0.00 1.94 -4.09; O 1.94 0.00 -4.09; Ru 1.94 1.94 -4.02; O 1.94 1.94 -2.08; Sr 0.00 0.00 -1.95; O 1.94 0.00 -0.15; O 0.00 1.94 -0.15; Ti 1.94 1.94 0.00; O 1.94 1.94 1.87; Ba 0.00 0.00 2.02; O 1.94 0.00 4.01; O 0.00 1.94 4.01; Ti 1.94 1.94 4.16; O 1.94 1.94 6.01; Ba 0.00 0.00 6.15; O 1.94 0.00 8.15; O 0.00 1.94 8.15; Ti 1.94 1.94 8.31; O 1.94 1.94 10.16; Ba 0.00 0.00 10.30; O 1.94 0.00 12.31; O 0.00 1.94 12.31; Ti 1.94 1.94 12.46; O 1.94 1.94 14.32; Ba 0.00 0.00 14.45; O 1.94 0.00 16.46; O 0.00 1.94 16.46; Ti 1.94 1.94 16.61; O 1.94 1.94 18.47; Ba 0.00 0.00 18.60; O 1.94 0.00 20.60; O 0.00 1.94 20.60; Ti 1.94 1.94 20.76; O 1.94 1.94 22.62; Ba 0.00 0.00 22.75; O 1.94 0.00 24.76; O 0.00 1.94 24.76; Ti 1.94 1.94 24.92; O 1.94 1.94 26.77; Ba 0.00 0.00 26.91; O 1.94 0.00 28.91; O 0.00 1.94 28.91; Ti 1.94 1.94 29.07; O 1.94 1.94 30.93; Ba 0.00 0.00 31.07; O 1.94 0.00 33.07; O 0.00 1.94 33.07; Ti 1.94 1.94 33.19; O 1.94 1.94 35.02; Sr 0.00 0.00 35.15; O 0.00 1.94 37.00; O 1.94 0.00 37.00; Ru 1.94 1.94 37.06; O 1.94 1.94 39.04; Sr 0.00 0.00 39.10; O 0.00 1.94 41.05; O 1.94 0.00 41.05; Ru 1.94 1.94 41.08"}}, "notes_on_the_results": {"doubts": ["In this stack, spin moves r²SCAN+rVV10's barriers by up to 0.232 eV (10.1% of its gap), and the voltage across the film from -1.280 to -1.113 V (by 13%).", "In this stack, in r²SCAN+rVV10 a band edge at a face is within 0.3 eV of the Fermi level or past it, so carriers may spill into the film and screen it more than they would with the true gap."]}, "run_times": ["r²SCAN+rVV10 relaxation of the film's bulk crystal in VASP, 2 runs (5 atoms): 494 to 508 s each on 32 vCPUs (AMD EPYC).", "r²SCAN+rVV10, PBEsol, LDA, RPBE, TASK band edges of the film's bulk crystal in VASP (5 atoms): 44 s on 32 vCPUs (AMD EPYC).", "HSE06 band edges of the film's bulk crystal in VASP (5 atoms): 541 s on 32 vCPUs (AMD EPYC).", "r²SCAN+rVV10 Berry phases and PBEsol optical permittivity of the film's bulk crystal in VASP (5 atoms): 545 s on 32 vCPUs (AMD EPYC).", "r²SCAN+rVV10 relaxation of an electrode's bulk crystal in VASP (5 atoms): 482 s on 16 vCPUs (AMD EPYC).", "search for an interface's structure with the learned potential PET-MAD, 2 runs (35 atoms): 44 s each on 8 vCPUs (AMD EPYC).", "first relaxation of a capacitor with the learned potential PET-MAD (60 atoms): 19 s on 8 vCPUs (AMD EPYC).", "r²SCAN+rVV10 relaxation of a capacitor in VASP, with steps from PET-MAD (60 atoms): 2,207 s on 32 vCPUs (AMD EPYC).", "r²SCAN+rVV10 single point of a capacitor in VASP, with Bader charges by critic2 (60 atoms): 462 s on 32 vCPUs (AMD EPYC).", "PBEsol, LDA, RPBE single points of a capacitor in VASP (60 atoms): 432 s on 32 vCPUs (Intel Xeon).", "PBEsol single point of a capacitor in VASP (60 atoms): 398 s on 32 vCPUs (AMD EPYC).", "r²SCAN+rVV10 single point of a capacitor with spin in VASP (60 atoms): 1,361 s on 32 vCPUs (Intel Xeon).", "TASK single point of a capacitor in VASP (60 atoms): 340 s on 32 vCPUs (AMD EPYC).", "r²SCAN+rVV10 band edges and Berry phase of a crystal that repeats the film's middle in VASP (5 atoms): 72 s on 32 vCPUs (AMD EPYC)."]}